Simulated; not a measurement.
{"formula": "ZrSiS", "space_group": "P4/nmm", "property": "relaxed structure and ground state", "method": {"name": "vdW-DF-cx", "program": "VASP 6.6.1", "in_general": "The crystal is relaxed with density functional theory in VASP, a plane-wave PAW code, using vdW-DF-cx, a nonlocal van der Waals functional, with spin. DFT starts from a learned potential's guess (PET-MAD or PET-OMat) where that lies near the starting structure, and from the starting structure too where the guess goes far. A few collinear magnetic orders are tried wherever a moment survives, and the relaxation keeps the starting symmetry unless such an order lowers it. All this is at 0 K, for perfectly ordered crystals, without zero-point energy, spin–orbit coupling or a Hubbard U. VASP gives the energies, forces and stresses, and our own optimiser moves the atoms and the cell, with the stress corrected for the finite cutoff."}, "structure": {"origin_choice": 2, "cell": {"a": 3.536, "c": 8.039}, "sites": [["Zr", "2c", 0.25, 0.25, 0.2709], ["Si", "2a", 0.75, 0.25, 0], ["S", "2c", 0.25, 0.25, 0.6206]], "relaxed_in": "vdW-DF-cx", "starting_structure": "a measured one from the Crystallography Open Database", "before_relaxation": {"space_group": "P4/nmm", "origin_choice": 2, "cell": {"a": 3.55, "c": 8.07}, "sites": [["Zr", "2c", 0.25, 0.25, 0.271], ["Si", "2a", 0.75, 0.25, 0], ["S", "2c", 0.25, 0.25, 0.622]]}}, "values": {"volume_Å3_per_atom": 16.75, "density_g_per_cm3": 5.0, "formation_energy_eV_per_atom": -1.354, "band_gap_eV": 0.0, "magnetic_order": "none"}, "measured": ["Measured at an unlisted temperature: a = 3.550 Å and c = 8.070 Å (Onken et al., Zeitschrift für anorganische und allgemeine Chemie 333, 267, 1964; COD 1538429). The relaxed volume is 1.2% smaller. In the measured cell, the relaxed fractional coordinates put every atom within 0.02 Å of its measured place."], "notes_on_the_results": {"notes": ["Relaxed ZrSiS: space group P4/nmm, 6 atoms in the primitive cell, 16.75 Å³ per atom, 5.00 g/cm³", "Neighbours: Zr has 5 S (4 at 2.65 and 1 at 2.81 Å), 4 Si at 2.81 Å and 4 Zr at 3.54 Å. Si has 4 Si at 2.50 Å and 4 Zr at 2.81 Å. S has 5 Zr (4 at 2.65 and 1 at 2.81 Å) [SZr₅ square pyramid].", "Formation energy: −1.354 eV per atom, from hcp Zr (space group P6_3/mmc), Si (space group Fd-3m) and orthorhombic S₈ (space group Fddd).", "Magnetism: no moments. No lower state came from starting with parallel spins.", "Band gap (vdW-DF-cx): none, as the valence and conduction bands overlap, by at least 0.43 eV. The density of states at the Fermi level, averaged over about 0.1 eV, is 0.13 per eV per atom."]}, "run_times": {"this_calculation": ["VASP, vdW-DF-cx single point, 4 runs (6 atoms): from 33 s (75 k-points, spin-polarised, light settings) to 46 s (256 k-points, spin-polarised, light settings) on 16 vCPUs, summing to 2.6 min.", "The learned potential PET-OMat, finite-difference Hessian to precondition DFT's relaxation (6 atoms): 11 s on 4 vCPUs (AMD EPYC).", "VASP, vdW-DF-cx relaxation (6 atoms, 196 k-points, 4 steps): 1.7 min on 16 vCPUs (AMD EPYC).", "VASP, vdW-DF-cx single point with band energies (6 atoms, 432 k-points, bands at 536 k-points): 2.1 min on 16 vCPUs (AMD EPYC).", "Together these used 1.7 vCPU-hours."]}}